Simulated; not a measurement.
{"formula": "NbS", "space_group": "P6_3/mmc", "property": "surface energy and work function", "of": {"face": "(0 0 0 1)", "termination": "half a plane of S, with Nb at 1.66 Å beneath it as cut"}, "method": {"name": "r²SCAN on a slab", "program": "dft", "known_error": "In our r²SCAN tests, work functions were 0.2 eV too low on average and up to 0.7 (37 faces of 16 crystals), and five elements' mean surface energies within 21% of measurement; compounds' are untested."}, "notes": ["The surface stress is rough: in our test on one face of a metal, it went from 0.8 to 1.9 N/m with the mesh and the thickness.", "The cut leaves half of one plane on each side, and a face that ends in a whole plane can have very different values.", "The cut breaks 31.8 Nb–S (2.52 Å) and 10.6 Nb–Nb (3.31 Å) bonds per nm², for the two new faces together.", "The slab is bare and stoichiometric. A learned potential (PET-OMat) chose its cut and starting positions, from which r²SCAN relaxed it. A reconstruction may have been missed, and no other thickness was tried."], "values": {"surface_energy_J_per_m2": 1.23, "work_function_eV": 5.09, "tensile_surface_stress_averaged_over_directions_N_per_m": 1.8, "outer_atoms_move_out_from_slab_middle_A": {"S": -0.12}}, "structure": {"cell": {"a": 3.299, "c": 6.624}, "sites": [["Nb", "2a", 0, 0, 0], ["S", "2c", "1/3", "2/3", 0.25]], "relaxed_in": "r²SCAN", "starting_structure": "a measured one from the Crystallography Open Database", "slab": {"atoms": 16, "thickness_A": 13.2, "surface_cell": {"a": 3.3, "b": 5.71, "gamma": 90.0}}}, "ground_state": {"method": "r²SCAN", "program": "dft", "energy_above_hull_meV_per_atom": 79, "magnetic_order": "none"}, "run_times": {"this_property": ["The learned potential PET-OMat, first guess at the structure, which DFT may not use (4 atoms): 9 s on 4 vCPUs (AMD EPYC).", "The learned potential PET-OMat, screening and relaxations of candidate slabs, 3 runs (at most 112 atoms): from 20 s (1 face) to 2.0 min (13 faces) on 16 vCPUs (AMD EPYC), summing to 3.1 min.", "r²SCAN relaxation in a fixed cell, 4 runs (cell with vacuum): from 21 s (24 atoms, 66 k-points, 6 steps) to 57 s (24 atoms, 55 k-points, 7 steps) on 16 vCPUs (AMD EPYC), summing to 2.5 min.", "r²SCAN single point, 5 runs: from 9 s (8 atoms, 1,700 k-points) to 48 s (48 atoms, 68 k-points, cell with vacuum) on 16 vCPUs (AMD EPYC), summing to 2.4 min.", "r²SCAN single point, 3 runs: from 25 s (4 atoms, 3,519 k-points) to 65 s (8 atoms, 1,700 k-points) on 4 vCPUs (AMD EPYC), summing to 2.2 min.", "Together these used 2.3 vCPU-hours.", "These runs were for 4 cuts of its faces together."]}}